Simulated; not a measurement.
{"material": "AlN with Zn on 8.33% of the cation sites and Ge on 8.33% of the cation sites, stress-free", "wanted": "its permittivity, stiffness and piezoelectric constants", "series": ["AlN with 4 Zn on cation sites and 4 X on cation sites, in a cell of 48 formula units, stress-free: the element X changes", "AlN with 4 X on cation sites and 4 Ge on cation sites, in a cell of 48 formula units, stress-free: the element X changes", "AlN with n Zn on cation sites and n Ge on cation sites, in a cell of 48 formula units, stress-free: the number n changes"], "method": "Plane-wave PAW DFT in our DFT code, at 0 K, in a neutral periodic cell of 48 formula units, Al40Zn4Ge4N48, with a smooth cutoff centred at 570 eV (510 in HSE06). Structures were searched with the learned potential PET-MAD, and relaxed on the forces of r²SCAN+rVV10. The cations are in one fixed quasi-random arrangement. The cell's a and c are relaxed, and it keeps its hexagonal shape. Values in r²SCAN, PBEsol, LDA and HSE06 are each relaxed again in that functional, on its own lattice. Gaps are between the last filled and the first empty level on four k-points that include Γ, after a search for lower electronic states. Optical permittivities and Born charges are by perturbation theory, on k-points that our DFT code refines. The ions' harmonic response, the stiffness and the Berry phases are by finite differences on the k-point (¼, ¼, ¼), and in HSE06 on those four points.", "definitions": "Permittivities are relative and at fixed strain, stiffnesses are at fixed field, and piezoelectric constants are the proper ones. All are those of one domain, with no part from moving walls, hopping defects or a change of phase. Axis 3 is c, from a cation to the anion that it bonds along c, and the tensors are averaged about it. d33f = e33/C33 and e31f = e31 − e33·C13/C33 are a clamped film's, kt² = e33²/(e33² + ε₀·ε33·C33), and the sound speed is the longitudinal one at open circuit. The effective polar frequency is that at which one vibration with all the Born charges' strength would give the ions' part of the permittivity. The shifts are means along axis 3, for a field or a strain along it, and linearity is tested only there. Coordinations are Hoppe's effective ones.", "known_errors": ["Mean errors of r²SCAN+rVV10 against measurements at room temperature, with marks that were set beforehand: undoped wurtzites' stiffness, 5% on 15 values (mark 10%); undoped wurtzites' piezoelectric constants, 17% on 6 values (mark 20%); undoped wurtzites' static permittivity, 8% on 5 values (mark 15%); AlScN's stiffness, 5% on 14 values (mark 10%) and 8% on 6 changes with doping (mark 50%); AlScN's piezoelectric constants e, 10% on 11 values (mark 20%) and 22% on 2 changes with doping (mark 50%); AlScN's piezoelectric constants d, 13% on 7 values (mark 30%); d33 in wurtzite alloys other than AlScN, 57% on 4 values (mark 30%), which misses; their gain in d33, 37% on 6 changes with doping (mark 50%); AlN alloys' coupling, 36% on 7 values (mark 30%) and 65% on 2 changes with doping (mark 50%), which misses; AlN alloys' sound speed, 6% on 5 values (mark 7%) and 20% on 3 changes with doping (mark 50%); AlN alloys' static permittivity, 19% on 8 values (mark 20%); wurtzites' optical permittivity, 12% on 11 values (mark 10%) and 37% on 5 changes with doping (mark 50%), which misses.", "For AlN and its alloys alone, the sizes were off by these amounts: static permittivity −35 to +15% (9 values); constants e −13 to +24% (14 values); constants d −22 to +28% (9 values); coupling −4 to +94% (7 values); stiffness −16 to +14% (19 values); optical permittivity −6 to −3% (3 values).", "Most alloys' measured values are films' or resonators', and laboratories differ by up to about half, so that error may not all be the method's. Strained films, GaN's piezoelectric constants and hosts other than AlN, GaN and ZnO weren't checked against measurements.", "Against denser k-meshes, in three alloys, the semilocal permittivities, stiffnesses and e33 moved by 0.2% at most, and the shears' e by under 2%.", "In 8 polar cells VASP, along our DFT code's patterns of shifts, differed on average by 12.6% in the ions' part of ε33, 1.2% in e33 and 0.3% in C33.", "In 12 nitride alloys, the standard deviation between two or three quasi-random arrangements was 0 to 8% in e33, 1 to 12% in d33f and 0 to 5% in ε33."], "phases": {"wurtzite": {"static_permittivity_33": {"r²SCAN+rVV10": 9.6, "r²SCAN": 9.64, "PBEsol": 10.3, "LDA": 10.0, "HSE06": 9.55}, "static_permittivity_11": {"r²SCAN+rVV10": 8.2, "r²SCAN": 8.22, "PBEsol": 8.74, "LDA": 8.51, "HSE06": 8.13}, "optical_permittivity_33": {"r²SCAN+rVV10": 4.65, "r²SCAN": 4.63, "PBEsol": 5.08, "LDA": 4.96, "HSE06": 4.52}, "optical_permittivity_11": {"r²SCAN+rVV10": 4.43, "r²SCAN": 4.42, "PBEsol": 4.81, "LDA": 4.71, "HSE06": 4.32}, "e33_C_per_m2": {"r²SCAN+rVV10": 1.37, "r²SCAN": 1.32, "PBEsol": 1.44, "LDA": 1.51, "HSE06": 1.39}, "e31_C_per_m2": {"r²SCAN+rVV10": -0.56, "r²SCAN": -0.54, "PBEsol": -0.6, "LDA": -0.63, "HSE06": -0.56}, "e15_C_per_m2": {"r²SCAN+rVV10": -0.32, "r²SCAN": -0.31, "PBEsol": -0.35, "LDA": -0.37, "HSE06": -0.33}, "d33_pm_per_V": {"r²SCAN+rVV10": 4.8, "r²SCAN": 4.6, "PBEsol": 5.5, "LDA": 5.5, "HSE06": 4.9}, "d31_pm_per_V": {"r²SCAN+rVV10": -2.0, "r²SCAN": -1.9, "PBEsol": -2.4, "LDA": -2.4, "HSE06": -2.1}, "d15_pm_per_V": {"r²SCAN+rVV10": -2.9, "r²SCAN": -2.7, "PBEsol": -3.4, "LDA": -3.4, "HSE06": -2.9}, "d33f_pm_per_V": {"r²SCAN+rVV10": 3.64, "r²SCAN": 3.51, "PBEsol": 4.13, "LDA": 4.1, "HSE06": 3.72}, "e31f_C_per_m2": {"r²SCAN+rVV10": -0.94, "r²SCAN": -0.9, "PBEsol": -1.03, "LDA": -1.08, "HSE06": -0.96}, "thickness_coupling_kt2_percent": {"r²SCAN+rVV10": 5.5, "r²SCAN": 5.1, "PBEsol": 6.1, "LDA": 6.5, "HSE06": 5.8}, "C33_GPa": {"r²SCAN+rVV10": 377, "r²SCAN": 376, "PBEsol": 349, "LDA": 367, "HSE06": 373}, "C11_GPa": {"r²SCAN+rVV10": 389, "r²SCAN": 388, "PBEsol": 361, "LDA": 380, "HSE06": 389}, "C12_GPa": {"r²SCAN+rVV10": 137, "r²SCAN": 134, "PBEsol": 132, "LDA": 141, "HSE06": 137}, "C13_GPa": {"r²SCAN+rVV10": 105, "r²SCAN": 102, "PBEsol": 104, "LDA": 110, "HSE06": 106}, "C44_GPa": {"r²SCAN+rVV10": 113, "r²SCAN": 113, "PBEsol": 103, "LDA": 107, "HSE06": 114}, "sound_speed_along_c_km_per_s": {"r²SCAN+rVV10": 10.28, "r²SCAN": 10.26, "PBEsol": 9.96, "LDA": 10.11, "HSE06": 10.24}, "gap_eV": {"r²SCAN+rVV10": 3.26, "r²SCAN": 3.26, "PBEsol": 2.68, "LDA": 2.89, "HSE06": 4.19}, "lattice_constants_A": {"r²SCAN+rVV10": [3.116, 5.014], "r²SCAN": [3.121, 5.022], "PBEsol": [3.125, 5.025], "LDA": [3.099, 4.984], "HSE06": [3.119, 5.011]}, "what_explains_them_in_r²SCAN+rVV10": {"c_over_a": 1.609, "mean_u": 0.3806, "least_and_most_buckling_of_a_column_A": [0.53, 0.65], "volume_per_cation_site_A3": 21.09, "density_g_per_cm3": 3.779, "by_element": {"Al": {"coordination": 3.9, "bond_A": 1.886, "bader_charge_e": 2.5, "born_charge_11_33_e": [2.56, 2.7], "shift_against_N_pm_per_MV_per_cm": 0.21, "shift_against_N_pm_per_percent_of_strain": 0.9}, "Zn": {"coordination": 4.0, "bond_A": 2.017, "bader_charge_e": 1.1, "born_charge_11_33_e": [1.75, 1.9], "shift_against_N_pm_per_MV_per_cm": 0.22, "shift_against_N_pm_per_percent_of_strain": 0.89}, "Ge": {"coordination": 4.0, "bond_A": 1.877, "bader_charge_e": 2.07, "born_charge_11_33_e": [3.02, 3.27], "shift_against_N_pm_per_MV_per_cm": 0.21, "shift_against_N_pm_per_percent_of_strain": 1.01}, "N": {"coordination": 3.9, "bond_A": 1.893, "bader_charge_e": -2.35, "born_charge_11_33_e": [-2.53, -2.68]}}, "effective_polar_frequency_11_33_per_cm": [647, 597], "ions'_part_of_the_permittivity_33": {"linear": 4.95, "between fields of ±1 MV/cm": 4.95}, "with_the_ions_clamped": {"e33_C_per_m2": -0.49, "C33_GPa": 473}, "ions'_part_of_e33_C_per_m2": {"linear": 1.87, "between strains of ±0.5%": 1.87}}}}, "changes": {"from": "AlN, stress-free", "the wurtzite phase's static permittivity along c": {"r²SCAN+rVV10": 0.45, "r²SCAN": 0.47, "PBEsol": 0.51, "LDA": 0.47, "HSE06": 0.4, "methods_agree_on_the_sign": "yes"}, "the wurtzite phase's e33, in C/m²": {"r²SCAN+rVV10": -0.14, "r²SCAN": -0.14, "PBEsol": -0.15, "LDA": -0.13, "HSE06": -0.14, "methods_agree_on_the_sign": "yes"}, "the wurtzite phase's d33 with its plane clamped, in pm/V": {"r²SCAN+rVV10": -0.28, "r²SCAN": -0.3, "PBEsol": -0.35, "LDA": -0.33, "HSE06": -0.3, "methods_agree_on_the_sign": "yes"}, "the wurtzite phase's thickness coupling kt², in %": {"r²SCAN+rVV10": -1.3, "r²SCAN": -1.3, "PBEsol": -1.5, "LDA": -1.4, "HSE06": -1.3, "methods_agree_on_the_sign": "yes"}, "the wurtzite phase's C33, in GPa": {"r²SCAN+rVV10": -7, "r²SCAN": -8, "PBEsol": -5, "LDA": -4, "HSE06": -8, "methods_agree_on_the_sign": "yes"}}, "r²SCAN+rVV10_structure_of_the_wurtzite_phase": {"cell_A": [[9.349, 0.0, 0.0], [0.0, 10.795, 0.0], [0.0, 0.0, 10.029]], "fractional_positions": {"Al": "0.9989 0.9994 0.9977; 0.1673 0.2487 0.9975; 0.0021 0.1650 0.2496; 0.1655 0.4125 0.2494; 0.0014 0.9994 0.5007; 0.1678 0.2466 0.5018; 0.9997 0.1663 0.7496; 0.1661 0.4146 0.7497; 0.0009 0.4999 0.9947; 0.1672 0.7509 0.9951; 0.9996 0.6670 0.2528; 0.1668 0.9203 0.2504; 0.0000 0.5018 0.5049; 0.1612 0.7544 0.5038; 0.0003 0.6677 0.7502; 0.1658 0.9179 0.7513; 0.3344 0.9990 0.9957; 0.5010 0.2499 0.9986; 0.3334 0.1658 0.2492; 0.4982 0.4127 0.2467; 0.4982 0.2462 0.5020; 0.3347 0.1647 0.7505; 0.3329 0.5001 0.9975; 0.4990 0.7496 0.9920; 0.5009 0.9226 0.2521; 0.5021 0.7550 0.5046; 0.5001 0.9175 0.7513; 0.8321 0.2500 0.9942; 0.6642 0.1648 0.2514; 0.6656 0.9995 0.5002; 0.8332 0.2460 0.5024; 0.6651 0.1662 0.7497; 0.8332 0.4166 0.7501; 0.6664 0.5000 0.9928; 0.8338 0.7514 0.9940; 0.8326 0.9211 0.2530; 0.6664 0.4998 0.5051; 0.8360 0.7529 0.5039; 0.6678 0.6677 0.7492; 0.8341 0.9177 0.7497", "Zn": "0.3324 0.0007 0.5041; 0.5019 0.4137 0.7537; 0.3333 0.6701 0.7523; 0.6674 0.0005 0.9989", "Ge": "0.3312 0.6659 0.2483; 0.3324 0.4968 0.5032; 0.8360 0.4147 0.2512; 0.6693 0.6685 0.2530", "N": "0.9987 0.0002 0.1888; 0.1656 0.2504 0.1880; 0.9998 0.1677 0.4384; 0.1649 0.4181 0.4383; 0.9997 0.0024 0.6892; 0.1657 0.2491 0.6905; 0.9996 0.1674 0.9403; 0.1670 0.4164 0.9406; 0.9984 0.4993 0.1902; 0.1671 0.7482 0.1908; 0.9982 0.6643 0.4393; 0.1566 0.9116 0.4339; 0.0001 0.4993 0.6915; 0.1555 0.7557 0.6876; 0.0006 0.6653 0.9421; 0.1650 0.9166 0.9430; 0.3334 0.9992 0.1884; 0.5009 0.2496 0.1905; 0.3322 0.1780 0.4336; 0.4999 0.4197 0.4374; 0.3319 0.9990 0.7036; 0.4994 0.2400 0.6858; 0.3335 0.1679 0.9421; 0.4990 0.4183 0.9571; 0.3309 0.5008 0.1939; 0.5013 0.7464 0.1908; 0.3330 0.6652 0.4380; 0.5082 0.9112 0.4357; 0.3246 0.4958 0.6823; 0.5109 0.7538 0.6868; 0.3320 0.6651 0.9552; 0.4923 0.9106 0.9387; 0.6680 0.0007 0.2014; 0.8331 0.2529 0.1896; 0.6673 0.1688 0.4398; 0.8338 0.4161 0.4380; 0.6686 0.0003 0.6895; 0.8343 0.2514 0.6894; 0.6669 0.1776 0.9360; 0.8347 0.4182 0.9411; 0.6701 0.5015 0.1918; 0.8319 0.7495 0.1902; 0.6682 0.6653 0.4379; 0.8344 0.9163 0.4416; 0.6775 0.5051 0.6872; 0.8343 0.7499 0.6904; 0.6676 0.6661 0.9412; 0.8437 0.9114 0.9358"}}, "run_times": ["one phase's search with PET-MAD, and its r²SCAN+rVV10 relaxations in our DFT code, 2 runs (96 atoms): 132 to 142 s each on 8 vCPUs (Intel Xeon).", "r²SCAN+rVV10 relaxations and responses to fields and strains, for 1 phase, in our DFT code (96 atoms): 823 s on 16 vCPUs (Intel Xeon).", "the phases relaxed again in r²SCAN, in our DFT code, with steps from PET-MAD (96 atoms): 69 s on 8 vCPUs (Intel Xeon).", "r²SCAN relaxations and responses to fields and strains, for 1 phase, in our DFT code (96 atoms): 459 s on 16 vCPUs (AMD EPYC).", "the phases relaxed again in PBEsol, in our DFT code, with steps from PET-MAD (96 atoms): 135 s on 8 vCPUs (Intel Xeon).", "PBEsol relaxations and responses to fields and strains, for 1 phase, in our DFT code (96 atoms): 236 s on 16 vCPUs (AMD EPYC).", "the phases relaxed again in LDA, in our DFT code, with steps from PET-MAD (96 atoms): 33 s on 8 vCPUs (AMD EPYC).", "LDA relaxations and responses to fields and strains, for 1 phase, in our DFT code (96 atoms): 1,406 s on 16 vCPUs (Intel Xeon).", "HSE06 relaxations and responses to fields and strains, for 1 phase, in our DFT code (96 atoms): 9,971 s on 16 vCPUs (Intel Xeon)."]}